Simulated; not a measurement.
{"series": "The coherent twin boundary on (1 1 1) in zinc-blende GaAs, by normal strain", "what_changes": "the normal strain", "about": "These values are gathered from the members' own records, and the series may have further members that aren't given here. A pair of members is compared in the methods that have both. The methods disagree on it if two put it in opposite orders, each by more than any stated margin, and it's otherwise too close to tell if one is within that margin. Signs are counted likewise. A percentage is null where the mean size is within the margin. Agreement between methods doesn't show that they're right.", "quantities": [{"quantity": "the fault's energy, in mJ/m²", "methods_and_checks": [{"for": ["−3% of normal strain", "+3% of normal strain"], "about": "r²SCAN relaxed a member in the DFT code, with plane waves and PAW, and any other functional is a single point on that structure, scaled to its own volume but for HSE06 and TASK. The strain lies along the normal, with the plane's lattice held. Every functional's energy is at r²SCAN's constant normal stress, and counts the work done against that, which is most of the strain's effect, so their agreement on it says little. Against measured intrinsic, I2 and single Shockley faults in 20 semiconductors, the median error was 10% (6 mJ/m²) in r²SCAN, 11% in HSE06, 18% in PBEsol and 29% in LDA. r²SCAN missed by a factor of 1.7 to 4.6 in ZnO, where it was low, and in GaN, InN, BeO, ZnS and ZnSe, where it was high. Other stackings' energies weren't checked. The effect of strain or of carriers hasn't been checked against measurements."}, {"for": ["none"], "about": "r²SCAN relaxed a member in the DFT code, with plane waves and PAW, and any other functional is a single point on that structure, scaled to its own volume but for HSE06 and TASK. Against measured intrinsic, I2 and single Shockley faults in 20 semiconductors, the median error was 10% (6 mJ/m²) in r²SCAN, 11% in HSE06, 18% in PBEsol and 29% in LDA. r²SCAN missed by a factor of 1.7 to 4.6 in ZnO, where it was low, and in GaN, InN, BeO, ZnS and ZnSe, where it was high. Other stackings' energies weren't checked."}], "members": [{"member": "−3% of normal strain", "r2SCAN": 34.8, "HSE06": 29.2, "PBEsol": 31.0, "LDA": 32.2}, {"member": "none", "r2SCAN": 25.1, "HSE06": 21.4, "PBEsol": 22.6, "LDA": 23.7}, {"member": "+3% of normal strain", "r2SCAN": 19.0, "HSE06": 16.6, "PBEsol": 17.8, "LDA": 18.8}], "agreement": {"margin": 2.0, "all methods": {"on_each_member's_sign": {"agree": 3, "disagree": 0}, "on_each_pair's_order": {"agree": 3, "disagree": 0}}, "HSE06 against r2SCAN": {"on_each_member's_sign": {"agree": 3, "disagree": 0}, "on_each_pair's_order": {"agree": 3, "disagree": 0}, "mean_difference": -3.9, "mean_absolute_difference_as_percent_of_the_mean_size": 14.8, "mean_absolute_difference_in_changes_between_members_as_percent_of_their_mean_size": 20.3}, "PBEsol against r2SCAN": {"on_each_member's_sign": {"agree": 3, "disagree": 0}, "on_each_pair's_order": {"agree": 3, "disagree": 0}, "mean_difference": -2.5, "mean_absolute_difference_as_percent_of_the_mean_size": 9.5, "mean_absolute_difference_in_changes_between_members_as_percent_of_their_mean_size": 16.5}, "LDA against r2SCAN": {"on_each_member's_sign": {"agree": 3, "disagree": 0}, "on_each_pair's_order": {"agree": 3, "disagree": 0}, "mean_difference": -1.4, "mean_absolute_difference_as_percent_of_the_mean_size": 5.3, "mean_absolute_difference_in_changes_between_members_as_percent_of_their_mean_size": 15.2}}}, {"quantity": "the narrowing of the gap in the repeated cell, in eV", "methods_and_checks": [{"for": ["−3% of normal strain", "+3% of normal strain"], "about": "Repeating the fault confines an edge that it doesn't bind, which lessens a narrowing or makes it negative. A lone fault has no such part. r²SCAN relaxed a member in the DFT code, with plane waves and PAW, and any other functional is a single point on that structure, scaled to its own volume but for HSE06 and TASK. Against 12 measured falls of an exciton's energy at stacking faults, HSE06's narrowing had a median error of 23% (0.03 eV). It was within 15% for six of seven faults in 4H-SiC and 78% too large for the (4,1) fault, and 31 to 52% too small in GaN, ZnO and GaAs. Other boundaries' levels weren't checked. Cells half as long again moved five narrowings by 0.02 eV (14%) on average, and more than doubled 3C-SiC's, which is polar. The effect of strain or of carriers hasn't been checked against measurements."}, {"for": ["none"], "about": "Repeating the fault confines an edge that it doesn't bind, which lessens a narrowing or makes it negative. A lone fault has no such part. r²SCAN relaxed a member in the DFT code, with plane waves and PAW, and any other functional is a single point on that structure, scaled to its own volume but for HSE06 and TASK. Against 12 measured falls of an exciton's energy at stacking faults, HSE06's narrowing had a median error of 23% (0.03 eV). It was within 15% for six of seven faults in 4H-SiC and 78% too large for the (4,1) fault, and 31 to 52% too small in GaN, ZnO and GaAs. Other boundaries' levels weren't checked. Cells half as long again moved five narrowings by 0.02 eV (14%) on average, and more than doubled 3C-SiC's, which is polar."}], "members": [{"member": "−3% of normal strain", "HSE06": 0.05, "r2SCAN": 0.043, "TASK": 0.05}, {"member": "none", "HSE06": 0.001, "r2SCAN": 0.003, "TASK": 0.002}, {"member": "+3% of normal strain", "HSE06": 0.004, "r2SCAN": 0.003, "TASK": 0.003}], "agreement": {"margin": 0.01, "all methods": {"on_each_member's_sign": {"agree": 1, "disagree": 0, "too_close_to_tell": 2}, "on_each_pair's_order": {"agree": 2, "disagree": 0, "too_close_to_tell": 1}}, "r2SCAN against HSE06": {"on_each_member's_sign": {"agree": 1, "disagree": 0, "too_close_to_tell": 2}, "on_each_pair's_order": {"agree": 2, "disagree": 0, "too_close_to_tell": 1}, "mean_difference": -0.002, "mean_absolute_difference_as_percent_of_the_mean_size": 18.2, "mean_absolute_difference_in_changes_between_members_as_percent_of_their_mean_size": 18.4}, "TASK against HSE06": {"on_each_member's_sign": {"agree": 1, "disagree": 0, "too_close_to_tell": 2}, "on_each_pair's_order": {"agree": 2, "disagree": 0, "too_close_to_tell": 1}, "mean_difference": 0.0, "mean_absolute_difference_as_percent_of_the_mean_size": 3.6, "mean_absolute_difference_in_changes_between_members_as_percent_of_their_mean_size": 4.1}}}]}